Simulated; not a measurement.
{"formula": "SrPtZn6", "space_group": "P4/mmm", "property": "Bader charges", "method": {"name": "r²SCAN, with Bader's analysis of the density", "program": "our DFT code", "known_error": "In our tests on over 100 crystals, our DFT code's and VASP's mean charges of an element differed by 0.01 e in the median, and by about 0.3 e at most, in perchlorates, where our DFT code's match a calculation with all the electrons."}, "notes": ["Sites are numbered by element in the order of the structure's list, and are given only where an element's atoms differ by 0.05 e or more.", "A Bader charge is not an oxidation state: in a salt it's usually smaller, and in an alloy it also counts how the atoms share the space.", "Our own script averages the atoms' charges, and gives any maximum of the density on a bond between two like atoms of a non-metal or metalloid to those atoms.", "Electrons between the atoms, as in an electride, count as an atom's unless the density has a maximum there.", "The values leave out spin–orbit coupling."], "structure": {"cell": {"a": 4.353, "c": 7.976}, "sites": [["Sr", "1a", 0, 0, 0], ["Pt", "1b", 0, 0, 0.5], ["Zn", "2h", 0.5, 0.5, 0.1578], ["Zn", "4i", 0, 0.5, 0.3308]], "relaxed_in": "r²SCAN", "starting_structure": "a calculated one from the Alexandria database"}, "values": {"mean_charges_e": {"Sr": 1.37, "Pt": -1.15, "Zn": -0.04}, "charges_of_unlike_sites_e": {"Zn1": -0.42, "Zn2": 0.16}, "mean_basin_volumes_Å3": {"Sr": 19.2, "Pt": 23.7, "Zn": 18.0}}, "ground_state": {"method": "r²SCAN", "program": "our DFT code", "energy_above_hull_meV_per_atom": 117, "magnetic_order": "none"}, "run_times": {"this_property": ["Our DFT code, r²SCAN single point with Bader charges (8 atoms, 576 k-points): 36 s on 4 vCPUs (Intel Xeon)."]}}